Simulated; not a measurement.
{"formula": "LiYO2", "space_group": "P2_1/c", "property": "electric field gradients and quadrupole couplings", "method": {"name": "r²SCAN", "program": "dft", "known_error": "In our tests on 74 crystals, 83 quadrupole couplings of various elements lay typically 10% from the measured ones, and within 25% four times in five, though small ones can be far off."}, "notes": ["The gradients are for atoms at rest. Vzz is the tensor's principal value of largest size. A coupling is the size of eQVzz/h, for the isotope's tabulated quadrupole moment Q (Stone, IAEA, INDC(NDS)-0833, 2021). A site's number counts its element's sites in the structure's order.", "The remaining notes are on the crystal's structure and ground state.", "A real form can lie above another if it is made at high pressure or temperature. DFT can also misrank two forms, as r²SCAN puts rutile above anatase, and hcp Co above bcc.", "The gap in r²SCAN is typically 20 to 30% too narrow, by our tests."], "caution": "Some of these results are doubtful; see the notes after them.", "values": {"sites": {"Li": {"Vzz_1e21_V_per_m2": 0.37, "asymmetry": 0.86, "Vzz_axis": "at 87° to its shortest bond (to O)", "isotope": "7Li", "quadrupole_coupling_size_MHz": 0.357, "highest_NQR_line_MHz": 0.199}, "Y": {"Vzz_1e21_V_per_m2": -1.62, "asymmetry": 0.98}, "O1": {"Vzz_1e21_V_per_m2": -1.47, "asymmetry": 0.46, "isotope": "17O", "quadrupole_coupling_size_MHz": 0.908, "highest_NQR_line_MHz": 0.262}, "O2": {"Vzz_1e21_V_per_m2": -1.58, "asymmetry": 0.7, "isotope": "17O", "quadrupole_coupling_size_MHz": 0.978, "highest_NQR_line_MHz": 0.272}}}, "structure": {"cell": {"a": 6.2, "b": 6.099, "c": 6.31, "beta": 119.65}, "sites": [["Li", "4e", 0.203, 0.1596, 0.4259], ["Y", "4e", 0.2693, 0.6321, 0.5254], ["O", "4e", 0.0487, 0.6063, 0.7371], ["O", "4e", 0.4839, 0.1772, 0.1458]], "relaxed_in": "r²SCAN", "starting_structure": "a calculated one from the Materials Project"}, "ground_state": {"method": "r²SCAN", "program": "dft", "energy_above_hull_meV_per_atom": 15, "magnetic_order": "none"}, "notes_on_the_results": {"notes": ["Where the asymmetry is near 1, Vzz's sign and axis say little.", "The remaining notes are on the crystal's structure and ground state.", "The crystal lies 15 meV per atom above another structure of this formula, one built by analogy with a form of LiDyO₂, in space group Pnma."]}, "run_times": {"this_property": ["r²SCAN single point with electric field gradients (16 atoms, 180 k-points): 7 s on 16 vCPUs (AMD EPYC)."]}}